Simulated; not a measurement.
{"formula": "Cs2TlFeF6", "space_group": "Fm-3m", "property": "effective masses", "method": {"name": "r²SCAN+U without spin–orbit coupling or phonons, as the bare bands' conductivity masses, averaged over each edge's carriers at 300 K", "program": "The DFT code and BoltzTraP2 26.3.1"}, "notes": ["The distance to the next band is the least at one k-point, among the states within 0.1 eV of the edge.", "The masses are averaged over magnetic domains.", "Spin–orbit coupling on its heavy atoms can change the masses markedly.", "The moments are held in their order, which a real crystal may have lost at 300 K. Another order, even of nearly the same energy, can halve or double a heavy mass.", "Values are capped at 50 mₑ. A heavier mass is only rough, and the interpolation's noise can make it far too light.", "These masses can depend strongly on the U, and with the same U two codes differed by a quarter in one of our tests. Real carriers in such a crystal may hop as small polarons, which are left out.", "The remaining notes are on the crystal's structure and ground state.", "In our tests on five chlorides and bromides, the gap in r²SCAN with a U was up to 1.5 eV too narrow. We have tested no fluoride, whose gap may be several eV too narrow.", "r²SCAN+U can choose the wrong magnetic order, or give one to a crystal that really has none."], "caution": "Some of these results are doubtful; see the notes after them.", "structure": {"cell": {"a": 9.226}, "sites": [["Cs", "8c", 0.25, 0.25, 0.25], ["Tl", "4a", 0, 0, 0], ["Fe", "4b", 0.5, 0.5, 0.5], ["F", "24e", 0.2889, 0, 0]], "relaxed_in": "r²SCAN+U (U = 2.5 eV on Fe)", "starting_structure": "a calculated one from the Materials Project"}, "values": {"electron_mass_mₑ": "over 50", "electron_density_of_states_mass_mₑ": 45, "effective_density_of_conduction_states_at_300_K_per_cm3": 7.7e+21, "distance_to_the_next_conduction_band_of_its_spin_eV": 0.0, "hole_mass_mₑ": 1.2, "hole_density_of_states_mass_mₑ": 2.4, "effective_density_of_valence_states_at_300_K_per_cm3": 9.2e+19, "distance_to_the_next_valence_band_of_its_spin_eV": 0.45}, "ground_state": {"method": "r²SCAN+U", "program": "dft", "energy_above_hull_meV_per_atom": 0, "magnetic_order": "antiferromagnetic"}, "notes_on_the_results": {"notes": ["Electrons: 310 mₑ in all directions. Their density-of-states mass, with all bands and valleys, is 45.4 mₑ. At the edge's own wavevector, the next band of its spin lies 0.03 eV higher. Among the states within 0.1 eV of the edge, that vertical distance falls to zero.", "The magnetic cell is twice as large as the crystal's primitive cell. That folds the bands, so the next band can be the same one, brought from another wavevector."], "on_the_method": {"known_error": "We have no test on magnets or on bands as narrow as its electrons', whose masses depend strongly on the functional and the U, and whose real carriers often hop as small polarons."}}, "run_times": {"this_property": ["r²SCAN+U single point with band energies, 6 runs (20 atoms, 108 k-points, spin-polarised): from 9 s (bands at 1 k-point) to 83 s (bands at 320 k-points) on 16 vCPUs (AMD EPYC), summing to 4.2 min.", "BoltzTraP2, band interpolation and Boltzmann transport (20 atoms, 10 bands, 284 irreducible k-points): 5 s on 4 vCPUs (AMD EPYC).", "Together these used 67 vCPU-minutes."]}}